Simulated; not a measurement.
{"formula": "C3H5N13O2", "space_group": "C2/c", "property": "band gap", "method": {"name": "HSE06, without phonons or spin–orbit coupling, but for the values that name the coupling", "program": "dft", "known_error": "In our tests on crystals other than halides to which it gave 4 to 6 eV, HSE06 missed 14 measured band gaps by 0.4 eV on average, nearly always too narrow, and 28 edges of absorption by as much, either way."}, "values": {"band_gap_eV": 4.58, "gap_type": "direct", "valence_top_at": "Γ", "conduction_bottom_at": "Γ", "least_direct_gap_eV": 4.58, "band_gap_with_spin_orbit_eV": 4.58}, "structure": {"cell": {"a": 7.378, "b": 8.993, "c": 13.5, "beta": 98.65}, "sites": [["C", "4e", 0, 0.1323, 0.25], ["C", "8f", 0.0453, 0.4501, 0.9707], ["H", "4a", 0, 0, 0], ["H", "8f", 0.0833, 0.0737, 0.8018], ["H", "8f", 0.2445, 0.1974, 0.3487], ["O", "8f", 0.1473, 0.03, 0.4764], ["N", "4e", 0, 0.9862, 0.25], ["N", "8f", 0.0285, 0.3464, 0.5937], ["N", "8f", 0.0737, 0.3668, 0.2812], ["N", "8f", 0.1105, 0.283, 0.8694], ["N", "8f", 0.1223, 0.224, 0.3022], ["N", "8f", 0.2277, 0.4465, 0.9709], ["N", "8f", 0.233, 0.1582, 0.092]], "relaxed_in": "r²SCAN+rVV10", "starting_structure": "a calculated one from the Materials Cloud three-dimensional crystals database, as copied in the data set Massive Atomic Diversity"}, "ground_state": {"method": "r²SCAN+rVV10", "program": "dft", "energy_above_hull_meV_per_atom": 453, "band_gap_eV": 3.62, "magnetic_order": "none"}, "notes_on_the_results": {"notes": ["Spin–orbit coupling doesn't change the gap in r²SCAN on this structure, and so is taken not to change HSE06's."]}, "run_times": {"this_property": ["HSE06 single point with band energies (46 atoms, 16 k-points, bands at 3 k-points): 37 s on 16 vCPUs (Intel Xeon).", "r²SCAN single point (46 atoms, 24 k-points): 17 s on 4 vCPUs (Intel Xeon).", "r²SCAN single point (46 atoms, 100 k-points): 7 s on 16 vCPUs (AMD EPYC).", "r²SCAN single point with band energies, 2 runs (46 atoms, 24 k-points): 5 s (bands at 5 k-points) and 25 s (bands at 80 k-points) on 16 vCPUs.", "r²SCAN+SOC single point with band energies (46 atoms, 24 k-points, with a search for the band edges over many further k-points): 32 s on 16 vCPUs (Intel Xeon).", "Together these used 29 vCPU-minutes.", "Of these, the runs added for a study of the band edges with spin–orbit coupling (methods run: r²SCAN, r²SCAN+SOC) used 20 vCPU-minutes.", "A calculation may also rest on runs that weren't added for it."]}}